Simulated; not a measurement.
{"formula": "MgNb2Rh3Bi3", "space_group": "Cc", "property": "Bader charges", "method": {"name": "r²SCAN, with Bader's analysis of the density", "program": "our DFT code", "known_error": "In our tests on over 100 crystals, our DFT code's and VASP's mean charges of an element differed by 0.01 e in the median, and by about 0.3 e at most, in perchlorates, where our DFT code's match a calculation with all the electrons."}, "notes": ["Sites are numbered by element in the order of the structure's list, and are given only where an element's atoms differ by 0.05 e or more.", "A Bader charge is not an oxidation state: in a salt it's usually smaller, and in an alloy it also counts how the atoms share the space.", "Our own script averages the atoms' charges, and gives any maximum of the density on a bond between two like atoms of a non-metal or metalloid to those atoms.", "The values leave out spin–orbit coupling."], "caution": "The crystal's structure or ground state is in some doubt; see the notes after the results.", "structure": {"cell": {"a": 7.728, "b": 13.371, "c": 7.729, "beta": 109.62}, "sites": [["Mg", "4a", 0, 0.0861, 0], ["Nb", "4a", 0.002, 0.2513, 0.5087], ["Nb", "4a", 0.008, 0.4166, 0.0088], ["Rh", "4a", 0.3636, 0.405, 0.1158], ["Rh", "4a", 0.3729, 0.2395, 0.6406], ["Rh", "4a", 0.3988, 0.0838, 0.14], ["Bi", "4a", 0.2437, 0.0766, 0.7598], ["Bi", "4a", 0.2503, 0.2453, 0.2618], ["Bi", "4a", 0.2671, 0.4192, 0.7486]], "relaxed_in": "r²SCAN", "starting_structure": "a calculated one from the Open Quantum Materials Database"}, "values": {"mean_charges_e": {"Mg": 1.61, "Nb": 1.28, "Rh": -1.2, "Bi": -0.19}, "charges_of_unlike_sites_e": {"Rh1": -1.25, "Rh2": -1.18, "Rh3": -1.17}, "mean_basin_volumes_Å3": {"Mg": 6.4, "Nb": 16.2, "Rh": 22.4, "Bi": 27.4}}, "ground_state": {"method": "r²SCAN", "program": "our DFT code", "energy_above_hull_meV_per_atom": 0, "magnetic_order": "none"}, "notes_on_the_results": {"notes": ["The remaining notes are on the crystal's structure and ground state.", "The ground state's band edges weren't searched for again with spin–orbit coupling, so its gap with that may be too wide.", "Spin–orbit coupling narrows the gap in r²SCAN little, if at all. In our tests on such compounds of Pb, Bi or Po, that gap was typically 20 to 30% narrower than HSE06's, which may itself be too wide."]}, "run_times": {"this_property": ["Our DFT code, r²SCAN single point with Bader charges (18 atoms, 96 k-points): 35 s on 16 vCPUs (AMD EPYC)."]}}